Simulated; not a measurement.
{"formula": "PtAu(SO4)2", "space_group": "C2/m", "property": "altermagnetism and spin splitting", "method": {"name": "r²SCAN", "program": "dft", "known_error": "Its classing of a given order agreed with a second analysis for all 137 antiferromagnets in our tests, so it is as sure as the calculated order and structure."}, "notes": ["In the calculated order, spins are opposed in all of the Pt–Pt pairs at 5.06 Å and in none at 5.13 Å. The real crystal's pattern can be another.", "The values leave out spin–orbit coupling.", "The remaining notes are on the crystal's structure and ground state.", "With spin–orbit coupling a gap in r²SCAN is usually too narrow, so it needn't be nearer the real one than the gap without.", "The magnetic orders were compared without spin–orbit coupling, which is strong on Pt, and can change which is lowest.", "r²SCAN can choose the wrong magnetic order, or give one to a crystal that really has none."], "caution": "The crystal's structure or ground state is in some doubt; see the notes after the results.", "values": {"is_altermagnet": false, "largest_spin_moment_within_a_sphere_μB": 0.53}, "structure": {"cell": {"a": 8.718, "b": 5.131, "c": 8.217, "beta": 105.29}, "sites": [["Pt", "2a", 0, 0, 0], ["Au", "2c", 0, 0, 0.5], ["S", "4i", 0.3305, 0, 0.7973], ["O", "4i", 0.2368, 0, 0.6201], ["O", "4i", 0.2453, 0, 0.9262], ["O", "8j", 0.0625, 0.2645, 0.1878]], "relaxed_in": "r²SCAN", "starting_structure": "a calculated one from the Alexandria database"}, "ground_state": {"method": "r²SCAN", "program": "dft", "energy_above_hull_meV_per_atom": 83, "magnetic_order": "antiferromagnetic"}, "notes_on_the_results": {"notes": ["It isn't an altermagnet, since a translation takes one spin's atoms to the other's, which makes the two spins' bands the same at every k-point. None of the orders that were searched is one.", "The remaining notes are on the crystal's structure and ground state.", "Without a U, the gap in r²SCAN of a compound with moments on an open d shell can be several times too narrow."]}}